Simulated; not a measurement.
{"formula": "TeS", "space_group": "P1", "property": "Pockels effect", "method": {"name": "r²SCAN perturbation theory for χ⁽²⁾, the Raman tensors and the Born charges, and r²SCAN+rVV10 finite displacements for the vibrations at Γ, in a clamped cell at 0 K and at low optical frequency", "program": "The DFT code, with our own scripts for combining those by Veithen, Gonze and Ghosez's formula", "known_error": "In our tests on three crystals whose gaps in r²SCAN are under 1.5 eV, CdSe's r was 0.9 times the measured one, GaAs's 1.4 times, and CuCl's had the wrong sign."}, "notes": ["r is in Voigt's notation, with x along a and z along c. Symmetry gives the entries that aren't listed, and all change sign in the inverted crystal.", "Each largest value is over all polarisations of the light and directions of the field. The field's sense, which isn't given, is the one that makes r positive, and its parts' signs follow that.", "A field E changes the refractive index n by −n³rE/2.", "The electrons' and the ions' parts are given for the six largest entries only.", "The values leave out spin–orbit coupling.", "The remaining notes are on the crystal's structure and ground state.", "Without spin–orbit coupling, a narrow gap in r²SCAN+rVV10 of a compound of Sb, Te, Hg or Tl can be too wide as well as too narrow.", "With spin–orbit coupling a gap in r²SCAN+rVV10 is usually too narrow, so it needn't be nearer the real one than the gap without."], "structure": {"cell": {"a": 4.274, "b": 4.384, "c": 10.332, "alpha": 89.4, "beta": 89.12, "gamma": 62.41}, "sites": [["Te", "1a", 0, 0, 0], ["Te", "1a", 0.0013, 1.0016, 0.524], ["Te", "1a", 0.7335, 0.7283, 0.3352], ["S", "1a", 0.5356, 0.1928, 0.1678], ["S", "1a", 0.5262, 0.2045, 0.6948], ["S", "1a", 0.725, 0.8136, 0.8319]], "relaxed_in": "r²SCAN+rVV10", "starting_structure": "a guess, made by putting other elements into another crystal's structure, and relaxing or resizing it with learned potentials"}, "values": {"largest_r_pm_per_V": 20.3, "largest_n3r_pm_per_V": 767, "largest_n3r_over_the_permittivity_along_the_field_pm_per_V": 46.5, "of_the_largest_r": {"light_polarised": "at θ = 84° from z and φ = 170° from x", "field": "at θ = 76° from z and φ = −178° from x", "electrons_part_pm_per_V": 8.7, "ions_part_pm_per_V": 11.6, "clamped_permittivity_along_the_field": 17.9, "vibrations_that_give_most": [{"frequency_cm-1": 159, "part_pm_per_V": 4.79, "kinetic_energy": "72% on S and 28% on Te"}, {"frequency_cm-1": 110, "part_pm_per_V": 1.76, "kinetic_energy": "89% on Te and 11% on S"}, {"frequency_cm-1": 50, "part_pm_per_V": 1.41, "kinetic_energy": "90% on Te and 10% on S"}]}, "of_the_largest_n3r": {"light_polarised": "at θ = 72° from z and φ = 174° from x", "field": "at θ = 72° from z and φ = 179° from x", "refractive_index": 3.399, "r_pm_per_V": 19.5, "electrons_part_pm_per_V": 8.21, "ions_part_pm_per_V": 11.3, "vibrations_that_give_most": [{"frequency_cm-1": 159, "part_pm_per_V": 4.56, "kinetic_energy": "72% on S and 28% on Te"}, {"frequency_cm-1": 110, "part_pm_per_V": 1.77, "kinetic_energy": "89% on Te and 11% on S"}]}, "of_the_largest_n3r_over_the_permittivity": {"light_polarised": "at θ = 76° from z and φ = −177° from x", "field": "at θ = 86° from z and φ = 151° from x", "refractive_index": 3.402, "r_pm_per_V": 17.3, "electrons_part_pm_per_V": 7.8, "ions_part_pm_per_V": 9.47, "clamped_permittivity_along_the_field": 14.6, "vibrations_that_give_most": [{"frequency_cm-1": 159, "part_pm_per_V": 4.35, "kinetic_energy": "72% on S and 28% on Te"}, {"frequency_cm-1": 110, "part_pm_per_V": 1.43, "kinetic_energy": "89% on Te and 11% on S"}]}, "r_pm_per_V": {"r11": -19.2, "r22": 9.82, "r21": 7.54, "r62": 7.12, "r53": -4.04, "r61": 3.64, "r31": -3.63, "r63": -3.61, "r13": 3.11, "r23": -3.08, "r43": 2.41, "r41": -1.69, "r32": 1.6, "r12": 1.55, "r51": 0.49, "r33": 0.44, "r42": -0.34, "r52": -0.09}, "electrons_parts_pm_per_V": {"r11": -8.99, "r22": 2.82, "r21": 6.07, "r62": 5.14, "r53": -1.64, "r61": 0.8}, "ions_parts_pm_per_V": {"r11": -10.2, "r22": 7.0, "r21": 1.47, "r62": 1.98, "r53": -2.4, "r61": 2.84}, "refractive_indices_for_light_polarised": {"at θ = 85° from z and φ = 100° from x": 3.069, "at θ = 78° from z and φ = 9° from x": 3.332, "at θ = 13° from z and φ = −147° from x": 3.861}}, "ground_state": {"method": "r²SCAN+rVV10", "program": "dft", "energy_above_hull_meV_per_atom": 38, "magnetic_order": "none"}, "notes_on_the_results": {"notes": ["The electrons' response keeps r²SCAN's own gap, which is about 1.1 eV on its k-mesh, though a mesh can miss the band edges. The cell is clamped, as above its acoustic resonances, so the part that a piezoelectric strain adds is left out."]}, "run_times": {"this_property": ["r²SCAN DFPT Raman tensors and χ⁽²⁾ with their ground state (6 atoms, 108 k-points, 605-point k-mesh for the density and further k-points of its own for the field's response): 5.0 min on 16 vCPUs (AMD EPYC).", "r²SCAN+rVV10 finite-difference Γ-point phonons with their ground state (6 atoms, 140 k-points): 1.7 min on 16 vCPUs (AMD EPYC).", "r²SCAN DFPT permittivity and Born charges with their ground state (6 atoms, 140 k-points, further k-points of its own for the field's response): 63 s on 16 vCPUs (AMD EPYC).", "Together these used 2.1 vCPU-hours."]}}